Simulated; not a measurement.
{"material": "CaSi2", "structure_type": "space group R-3m", "space_group": "R-3m (166)", "method": "Plane-wave PAW DFT, on a perfect, fully ordered crystal. r²SCAN, PBEsol and RPBE each relaxed it at 0 K within its space group, and searched its primitive cell for a lower electronic or magnetic state. Each keeps its own lattice. The main method is r²SCAN, whose lattice and moments any further method takes, with no such search. Spin–orbit coupling is left out unless it's named. The linearised Boltzmann equation was solved with harmonic phonons and their couplings from density-functional perturbation theory. It leaves out thermal expansion, anharmonicity, defects, and scattering by other electrons or by spins. A mean resistivity is that of the mean conductivity. A mean free path is the Fermi surface's ρλ over the resistivity, unless it's weighted by the current.", "lab_check": "This method missed its lab check. At room temperature the main method differed from the measured phonon-limited resistivities of 10 compounds by a factor of 1.6 on average (7 too low). Studies of one compound can differ by 70%. It differed from 16 less certain values, most of which include defects' resistance, by a factor of 1.9 on average (15 too low).", "conventional_cell_by_method": {"r²SCAN": {"a_A": 3.8689, "c_A": 30.3223}, "PBEsol": {"a_A": 3.852, "c_A": 29.7763}, "RPBE": {"a_A": 3.9052, "c_A": 30.7947}}, "primitive_cell_in_r²SCAN": {"vectors_A": [[1.9345, 1.1169, 10.1074], [-1.9345, 1.1169, 10.1074], [0.0, -2.2337, 10.1074]], "fractional_sites": [["Ca", 0.9199, 0.9199, 0.9199], ["Ca", 0.0801, 0.0801, 0.0801], ["Si", 0.6533, 0.6533, 0.6533], ["Si", 0.3467, 0.3467, 0.3467], ["Si", 0.1824, 0.1824, 0.1824], ["Si", 0.8176, 0.8176, 0.8176]]}, "by_method": {"r²SCAN": {"resistivity_uohm_cm": {"295 K": {"along a": 26.8, "along c": 28.0, "mean": 27.2}, "373 K": {"along a": 35.4, "along c": 37.7, "mean": 36.2}, "673 K": {"along a": 66.6, "along c": 73.5, "mean": 68.8}}, "at_295_K": {"mean_free_path_nm": {"along a": 14.0, "along c": 27.8}, "current_weighted_mean_free_path_nm": {"along a": 16.1, "along c": 31.8}}, "on_the_0_K_Fermi_surface": {"electron_phonon_coupling": 0.206, "transport_coupling": {"along a": 0.22, "along c": 0.141}, "log_mean_phonon_meV": 23.4, "squared_plasma_energy_eV2": {"along a": 8.08, "along c": 4.92}}}, "PBEsol": {"resistivity_uohm_cm": {"295 K": {"along a": 20.5, "along c": 27.9, "mean": 22.5}, "373 K": {"along a": 27.2, "along c": 37.5, "mean": 29.9}, "673 K": {"along a": 51.2, "along c": 72.8, "mean": 56.9}}, "at_295_K": {"mean_free_path_nm": {"along a": 14.7, "along c": 22.8}, "current_weighted_mean_free_path_nm": {"along a": 15.6, "along c": 25.5}}, "on_the_0_K_Fermi_surface": {"electron_phonon_coupling": 0.197, "transport_coupling": {"along a": 0.21, "along c": 0.157}, "log_mean_phonon_meV": 23.6, "squared_plasma_energy_eV2": {"along a": 10.5, "along c": 5.67}}}, "RPBE": {"resistivity_uohm_cm": {"295 K": {"along a": 29.6, "along c": 28.9, "mean": 29.4}, "373 K": {"along a": 38.9, "along c": 38.7, "mean": 38.9}, "673 K": {"along a": 72.9, "along c": 74.7, "mean": 73.5}}, "at_295_K": {"mean_free_path_nm": {"along a": 12.8, "along c": 26.0}, "current_weighted_mean_free_path_nm": {"along a": 14.6, "along c": 29.5}}, "on_the_0_K_Fermi_surface": {"electron_phonon_coupling": 0.21, "transport_coupling": {"along a": 0.227, "along c": 0.141}, "log_mean_phonon_meV": 21.7, "squared_plasma_energy_eV2": {"along a": 7.65, "along c": 4.89}}}}, "mean_resistivity_at_295_K": {"range_across_methods_as_percent_of_their_mean": 26.0, "over_copper's_in_the_same_functional": {"r²SCAN": 16.4, "PBEsol": 13.9, "RPBE": 15.7}}, "convergence_in_r²SCAN_at_295_K": {"meshes": {"electrons": [16, 16, 16], "phonons": [4, 4, 4], "scattering": [16, 16, 16]}, "compared_with": "only a scattering mesh of half the divisions", "largest_change_of_the_resistivity_along_an_axis_percent": -0.4}, "run_times": ["r²SCAN relaxation of the crystal, with a search for lower electronic states, in the DFT code (6 atoms): 158 s on 16 vCPUs (AMD EPYC).", "PBEsol relaxation of the crystal, with a search for lower electronic states, in the DFT code (6 atoms): 85 s on 32 vCPUs (AMD EPYC).", "RPBE relaxation of the crystal, with a search for lower electronic states, in the DFT code (6 atoms): 105 s on 32 vCPUs (AMD EPYC).", "r²SCAN phonons and phonon-limited resistivity, in the DFT code, 2 runs (6 atoms): 1,512 to 1,583 s each on 32 vCPUs (AMD EPYC).", "PBEsol phonons and phonon-limited resistivity, in the DFT code, 2 runs (6 atoms): 560 to 803 s each on 32 vCPUs (AMD EPYC).", "RPBE phonons and phonon-limited resistivity, in the DFT code, 2 runs (6 atoms): 700 to 1,094 s each on 32 vCPUs (AMD EPYC)."]}